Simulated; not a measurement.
{"molecule": "Ni(PF3)3", "what": "How tris(trifluorophosphine)nickel ionises, takes up an electron and breaks into ions, in the gas", "formula": "F9NiP3", "ligands": {"PF3": "trifluorophosphine"}, "about": "Each species is calculated as one molecule in vacuum, in its lowest form found. Molecules are chosen to fill series, and some have never been made.", "series": ["The ions of M(PF3)3, in the gas", "The ions of Ni(CO)₃₋ₙ(PF3)ₙ, in the gas", "The ions of Ni(PF3)ₙ, in the gas", "Ions by the loss of PF3 from M(PF3)3, in the gas", "Ions by the loss of PF3 from Ni(PF3)ₙ, in the gas"], "method": {"program": "PySCF 2.15.1, with density fitting. Our own code converges most of its orbitals, by direct minimisation, moves the atoms, and does some of its sums in a faster order.", "structures": "Relaxed in ωB97X-D3(BJ) and def2-TZVP (def2-SVP on C and H past 12 atoms), with core potentials beyond Kr, and with diffuse s and p functions for an anion. Differences of its forces gave the harmonic vibrations. Hirshfeld's charges and spins rest on spherical, spin-restricted Hartree–Fock atoms in their ground configurations, with fractional fillings.", "search": "A neutral's shapes, conformers and spins were searched with the learned potential OrbMol-v2, and then with DFT. Each ion was relaxed in its likely spins, first in def2-SVP, from the neutral's structure, from forms that the potential proposed and, with up to 8 atoms, from stretched and bent ones. It's the lowest form that any start reached, even if its bonds changed. Other isomers weren't searched for, and may lie lower.", "energies": "Differences of single points on those structures, with all electrons and scalar relativity (X2C), in x2c-TZVPPall with diffuse s, p and d functions (on H, x2c-TZVPall with a diffuse s). Each electronic state is the lowest found in ωB97X-D3(BJ), and the other methods start from it. Open shells are unrestricted, and so is a singlet where that was found to lower it. The main method is ωB97M-V, whose VV10 term is added after convergence, and B2GP-PLYP is a double hybrid. Each species has the spin that is lowest in ωB97M-V, unless all three other functionals put another lower. PBE0, and r²SCAN more so, tend to spread a hole or an extra electron too widely, which makes such ions too stable. An anion counts only if it holds its electron, in ωB97M-V and at its own structure, since the energy of one that doesn't depends on the basis.", "shared_terms": "Every method's value includes the same spin–orbit shift, from two-component X2C with Boettger's screening, in a split-valence basis, with 30% exact and 70% non-collinear Slater exchange, whose spin part is scaled where a transition metal's spin would otherwise change. In tests that scaling itself lowered a state by up to 0.14 eV (2% of an ionisation energy), and which states had it isn't recorded. The shift can also miss much of a degenerate level's lowering, which matters most in small radicals of heavy metals. Adiabatic values and thresholds are for 0 K, with the same unscaled zero-point energies. Vertical ones have none. An affinity is positive where the anion lies below the neutral.", "neutrals_whose_search_was_refined_in_PBE0-D3(BJ)_in_dft": ["Ni(PF3)3", "Ni(PF3)2", "PF3"]}, "checks_against_measurements": ["On 24 measured vertical ionisation energies of transition metals' compounds (d⁰ and d¹⁰ halides and oxides, metallocenes and two carbonyls), ωB97M-V is off by a mean of 0.22 eV (2.3%), which passes the limit of 5% that was set beforehand, as do its trends. It had no case like this one, so this counts as unchecked.", "On 23 measured adiabatic ionisation energies of transition metals' compounds (small oxides, carbonyls, Cp compounds and three monofluorides), ωB97M-V is off by a mean of 0.22 eV (2.9%), which passes the limit of 5% that was set beforehand, as do its trends. It had no case like this one, so this counts as unchecked.", "On 36 measured adiabatic electron affinities of transition metals' compounds (mostly oxides and carbonyls, with only two halides), ωB97M-V is off by a mean of 0.20 eV (9.8%), which passes the limit of 12% that was set beforehand, as do its trends. It had no case like this one, so this counts as unchecked.", "On 14 measured vertical detachment energies (two thirds of them of metal halides' closed-shell anions), ωB97M-V is off by a mean of 0.13 eV (2.7%), but that is too few to judge. It gave no value for 1 more. Its mean signed error is -2.0%, and its largest is 0.22 eV. Its differences between related molecules are 17% off, and 5 of the 5 that are clearly not zero have the right sign. The other methods' mean errors are PBE0-D3(BJ) 11.1% on 14, r²SCAN-D4 15.0% on 14, B2GP-PLYP-D3(BJ) 5.4% on 14, CCSD(T) 1.2% on 14.", "On 16 measured thresholds of dissociative ionisation (of halomethanes, three hydrides and three carbonyls), ωB97M-V is off by a mean of 0.25 eV (2.1%), which passes the limit of 3% that was set beforehand, as do its trends. It had no case like this one, so this counts as unchecked.", "Vertical affinities and the other thresholds have no check of their own."], "check_of_the_search": "120 of these molecules, of up to 25 atoms, were drawn at random and calculated again from other starts, with twice the search. Of 63 main-group ones, 59 kept their ionisation energies and adiabatic affinity within 0.05 eV (about 0.5% of an ionisation energy), and in 1 a value changed by over 0.2 eV or only one search found the ion. Of 57 with a transition metal, 54 kept their ionisation energies and adiabatic affinity within 0.05 eV (about 0.5% of an ionisation energy), and in none a value changed by over 0.2 eV or only one search found the ion.", "check_in_a_second_code": "Psi4 1.11 repeated ωB97M-V's single points for 56 small molecules drawn at random, from its own first guess and with no search for the electronic state. Of 99 adiabatic ionisation energies and affinities, 88 agree within 0.02 eV (about 0.2% of an ionisation energy, or 1% of an affinity), and 9 differ by over 0.1 eV. In 8 of those Psi4's total energies are the higher, as they would be if it stopped in a higher state. The median difference is 0.3 meV. ", "doubts": ["Some of these results are doubtful; see the notes after them."], "ionisation": {"vertical_ionisation_energy": {"eV": {"ωB97M-V": 8.66, "PBE0-D3(BJ)": 8.63, "r²SCAN-D4": 9.0, "B2GP-PLYP-D3(BJ)": 10.19}, "agreement": "They agree on its sign, and span 1.56 eV (18% of ωB97M-V's).", "of_which_eV": {"spin–orbit": -0.01}}, "adiabatic_ionisation_energy": {"eV": {"ωB97M-V": 7.77, "PBE0-D3(BJ)": 7.75, "r²SCAN-D4": 8.23, "B2GP-PLYP-D3(BJ)": 9.36}, "agreement": "They agree on its sign, and span 1.61 eV (21% of ωB97M-V's).", "of_which_eV": {"zero-point": 0.01, "spin–orbit": 0.0}}, "the_ion's_relaxation_from_the_neutral's_structure_in_ωB97M-V_eV": -0.91, "the_orbital_that_is_emptied_in_ωB97M-V": {"percent_on": {"Ni 3d": 91, "Ni 4s": 6}, "rms_radius_Å": 0.8, "without_that_electron_it_is_a": "doublet"}}, "attachment": {"vertical_electron_affinity": {"eV": {"ωB97M-V": 1.16, "PBE0-D3(BJ)": 1.31, "r²SCAN-D4": 1.42, "B2GP-PLYP-D3(BJ)": 1.42}, "agreement": "They agree on its sign, and span 0.26 eV (22% of ωB97M-V's).", "of_which_eV": {"spin–orbit": 0.0}}, "adiabatic_electron_affinity": {"eV": {"ωB97M-V": 1.62, "PBE0-D3(BJ)": 1.76, "r²SCAN-D4": 1.94, "B2GP-PLYP-D3(BJ)": 1.84}, "agreement": "They agree on its sign, and span 0.32 eV (20% of ωB97M-V's).", "of_which_eV": {"zero-point": 0.04, "spin–orbit": 0.0}}, "anion's_vertical_detachment_energy": {"eV": {"ωB97M-V": 2.03, "PBE0-D3(BJ)": 2.18, "r²SCAN-D4": 2.28, "B2GP-PLYP-D3(BJ)": 2.33}, "agreement": "They agree on its sign, and span 0.30 eV (15% of ωB97M-V's).", "of_which_eV": {"spin–orbit": 0.0}}, "the_ion's_relaxation_from_the_neutral's_structure_in_ωB97M-V_eV": -0.43, "the_extra_electron's_orbital_in_the_relaxed_anion_in_ωB97M-V": {"percent_on": {"P 3p": 63, "F 2p": 11, "beyond the free atoms' filled and partly filled shells": 22}, "rms_radius_Å": 2.2, "without_that_electron_it_is_a": "singlet"}}, "breaking": {"a_threshold_is": "The least energy that an electron has to bring, for two parts at rest in their lowest forms. An ion can appear later than that, since no barrier or rate of breaking is calculated, and attachment happens only at the molecule's resonances, which aren't calculated either. A negative threshold means that the step gives out energy. To break a bond into neutrals or an ion pair, an electron usually has to excite the molecule first, which can take several eV more than the energy given. Only the breaks that are listed were calculated, and another, such as one within a ligand or the loss of H2 or HX, may need less.", "breaks": [{"parts": [{"species": "Ni(PF3)2", "name": "bis(trifluorophosphine)nickel", "spins": {"Ni(PF3)2": "singlet", "Ni(PF3)2⁺": "doublet", "Ni(PF3)2⁻": "doublet"}, "in_ωB97M-V_eV": {"adiabatic ionisation energy": 7.18, "adiabatic electron affinity": 0.83}}, {"species": "PF3", "name": "phosphorus trifluoride", "spins": {"PF3": "singlet", "PF3⁺": "doublet", "PF3⁻": "doublet"}, "in_ωB97M-V_eV": {"adiabatic ionisation energy": 11.4, "adiabatic electron affinity": -0.36}}], "thresholds": [{"bond dissociation energy at 0 K": "Ni(PF3)3 → Ni(PF3)2 + PF3", "eV": {"ωB97M-V": 1.46, "PBE0-D3(BJ)": 1.6, "r²SCAN-D4": 1.76, "B2GP-PLYP-D3(BJ)": 1.8}, "agreement": "They agree on its sign, and span 0.34 eV (23% of ωB97M-V's).", "of_which_eV": {"zero-point": -0.06, "spin–orbit": 0.0}}, {"dissociative ionisation": "e⁻ + Ni(PF3)3 → Ni(PF3)2⁺ + PF3 + 2 e⁻", "eV": {"ωB97M-V": 8.63, "PBE0-D3(BJ)": 8.8, "r²SCAN-D4": 9.62, "B2GP-PLYP-D3(BJ)": 10.44}, "agreement": "They agree on its sign, and span 1.81 eV (21% of ωB97M-V's).", "of_which_eV": {"zero-point": -0.04, "spin–orbit": -0.02}, "dissociation_energy_of_Ni(PF3)3⁺_into_these_in_ωB97M-V_eV": 0.86}, {"dissociative ionisation": "e⁻ + Ni(PF3)3 → Ni(PF3)2 + PF3⁺ + 2 e⁻", "eV": {"ωB97M-V": 12.86, "PBE0-D3(BJ)": 12.78, "r²SCAN-D4": 12.79, "B2GP-PLYP-D3(BJ)": 13.05}, "agreement": "They agree on its sign, and span 0.27 eV (2% of ωB97M-V's).", "of_which_eV": {"zero-point": -0.03, "spin–orbit": 0.0}, "dissociation_energy_of_Ni(PF3)3⁺_into_these_in_ωB97M-V_eV": 5.09}, {"dissociative attachment": "e⁻ + Ni(PF3)3 → Ni(PF3)2⁻ + PF3", "eV": {"ωB97M-V": 0.62, "PBE0-D3(BJ)": 0.63, "r²SCAN-D4": 0.58, "B2GP-PLYP-D3(BJ)": 2.16}, "agreement": "They agree on its sign, and span 1.58 eV (255% of ωB97M-V's).", "of_which_eV": {"zero-point": -0.11, "spin–orbit": 0.0}, "dissociation_energy_of_Ni(PF3)3⁻_into_these_in_ωB97M-V_eV": 2.25}, {"dissociative attachment": "e⁻ + Ni(PF3)3 → Ni(PF3)2 + PF3⁻", "eV": {"ωB97M-V": 1.82, "PBE0-D3(BJ)": 1.8, "r²SCAN-D4": 1.93, "B2GP-PLYP-D3(BJ)": 2.14}, "agreement": "They agree on its sign, and span 0.34 eV (19% of ωB97M-V's).", "of_which_eV": {"zero-point": -0.14, "spin–orbit": 0.0}, "dissociation_energy_of_Ni(PF3)3⁻_into_these_in_ωB97M-V_eV": 3.44}, {"ion pair": "e⁻ + Ni(PF3)3 → Ni(PF3)2⁺ + PF3⁻ + e⁻", "eV": {"ωB97M-V": 9.0, "PBE0-D3(BJ)": 9.01, "r²SCAN-D4": 9.78, "B2GP-PLYP-D3(BJ)": 10.79}, "agreement": "They agree on its sign, and span 1.79 eV (20% of ωB97M-V's).", "of_which_eV": {"zero-point": -0.12, "spin–orbit": -0.02}}]}], "notes": ["In ωB97M-V the lowest dissociative ionisation here is e⁻ + Ni(PF3)3 → Ni(PF3)2⁺ + PF3 + 2 e⁻, at 8.63 eV. It's the lowest in the other methods too.", "In ωB97M-V the lowest dissociative attachment here is e⁻ + Ni(PF3)3 → Ni(PF3)2⁻ + PF3, at 0.62 eV. Another is lower in B2GP-PLYP-D3(BJ)."]}, "structures": [{"species": "Ni(PF3)3", "spin": "singlet", "in_ωB97X-D3(BJ)": {"parts": [{"part": "Ni", "count": 1, "Hirshfeld_charge_e": -0.19}, {"part": "PF3", "count": 3, "distances_Å": {"Ni–P": 2.086}, "Hirshfeld_charge_e": 0.07}], "angles_degrees": {"P–Ni–P": [118, 121]}, "zero_point_energy_eV": 0.867, "atoms_Å": "Ni 0.000 0.000 0.000; F 3.022 0.097 0.979; P 1.525 -0.027 1.423; F 1.498 1.112 2.494; F 1.712 -1.244 2.390; F -2.202 -2.033 -0.988; P -1.710 -1.172 0.222; F -1.809 -2.293 1.312; F -3.045 -0.429 0.557; F -1.064 2.037 -2.179; P 0.163 1.189 -1.704; F 1.238 2.324 -1.825; F 0.481 0.446 -3.043"}}, {"species": "Ni(PF3)3⁺", "spin": "doublet", "⟨S²⟩_in_ωB97M-V": 0.76, "starts_relaxed": {"by the learned potential": 16, "by DFT": 3}, "in_ωB97X-D3(BJ)": {"parts": [{"part": "Ni", "count": 1, "Hirshfeld_charge_e": 0.06, "Hirshfeld_spin": 0.87}, {"part": "PF3", "count": 1, "distances_Å": {"Ni–P": 2.241}, "Hirshfeld_charge_e": 0.29, "Hirshfeld_spin": 0.04}, {"part": "PF3", "count": 2, "distances_Å": {"Ni–P": 2.259}, "Hirshfeld_charge_e": 0.33, "Hirshfeld_spin": 0.04}], "angles_degrees": {"P–Ni–P": [101, 159]}, "zero_point_energy_eV": 0.879, "atoms_Å": "Ni 0.000 0.000 0.000; F 2.736 1.102 1.372; P 1.549 0.146 1.612; F 1.058 0.613 2.995; F 2.278 -1.163 1.967; F -1.684 -2.788 0.246; P -1.453 -1.444 0.953; F -1.053 -1.901 2.370; F -2.889 -0.947 1.177; F 1.065 2.841 -1.072; P 0.881 1.389 -1.544; F 2.303 1.022 -2.000; F 0.157 1.581 -2.886"}}, {"species": "Ni(PF3)3⁻", "spin": "doublet", "⟨S²⟩_in_ωB97M-V": 0.76, "starts_relaxed": {"by the learned potential": 16, "by DFT": 3}, "in_ωB97X-D3(BJ)": {"parts": [{"part": "Ni", "count": 1, "Hirshfeld_charge_e": -0.35, "Hirshfeld_spin": 0.22}, {"part": "PF3", "count": 3, "distances_Å": {"Ni–P": 2.025}, "Hirshfeld_charge_e": -0.22, "Hirshfeld_spin": 0.26}], "angles_degrees": {"P–Ni–P": [120, 121]}, "zero_point_energy_eV": 0.831, "atoms_Å": "Ni 0.000 0.000 0.000; F 3.033 -0.305 0.866; P 1.516 -0.139 1.335; F 1.858 1.025 2.381; F 1.561 -1.300 2.426; F -2.641 -1.508 -0.882; P -1.716 -1.027 0.324; F -1.717 -2.423 1.094; F -2.936 -0.433 1.177; F -0.711 0.848 -2.967; P 0.217 1.088 -1.694; F 0.054 2.682 -1.725; F 1.593 1.109 -2.503"}}], "notes_on_the_results": {"doubts": ["The double hybrid lies 1.53 eV outside the other functionals' range for e⁻ + Ni(PF3)3 → Ni(PF3)2⁻ + PF3 (and over 0.6 eV for the adiabatic ionisation energy, the vertical ionisation energy and 2 more thresholds). Either side may be wrong, as where one determinant describes a species badly.", "In the reference determinant of B2GP-PLYP-D3(BJ), Ni(PF3)2⁻ is a mixture of spins (⟨S²⟩ is 0.93, against 0.75 for a pure doublet), which makes B2GP-PLYP-D3(BJ) less sure."]}, "run_times": ["ωB97X-D3(BJ) relaxations of a neutral species, with its vibrations, and its single points in four functionals and with spin–orbit coupling, and its ions at that structure, its Hartree–Fock orbitals and its dipole in small fields, in PySCF (13 atoms): 1,889 s on 16 vCPUs (AMD EPYC).", "search over the ions' shapes, conformers and spins, with the learned potential OrbMol-v2, 3 runs (4 to 13 atoms): 19 to 33 s each on 4 vCPUs (AMD EPYC, Intel Xeon).", "ωB97X-D3(BJ) relaxations of a cation, with its vibrations, and its single points in four functionals and with spin–orbit coupling, in PySCF (13 atoms): 2,563 s on 16 vCPUs (AMD EPYC).", "ωB97X-D3(BJ) relaxations of an anion, with its vibrations, and its single points in four functionals and with spin–orbit coupling, in PySCF (13 atoms): 2,511 s on 16 vCPUs (AMD EPYC).", "ωB97X-D3(BJ) relaxations of a neutral species, with its vibrations, and its single points in four functionals and with spin–orbit coupling, and its ions at that structure, its Hartree–Fock orbitals and its dipole in small fields, in PySCF (9 atoms): 1,354 s on 8 vCPUs (AMD EPYC).", "ωB97X-D3(BJ) relaxations of a cation, with its vibrations, and its single points in four functionals and with spin–orbit coupling, in PySCF (9 atoms): 1,827 s on 8 vCPUs (AMD EPYC).", "ωB97X-D3(BJ) relaxations of an anion, with its vibrations, and its single points in four functionals and with spin–orbit coupling, in PySCF (9 atoms): 2,048 s on 8 vCPUs (AMD EPYC).", "ωB97X-D3(BJ) relaxations of a neutral species, with its vibrations, and its single points in four functionals and with spin–orbit coupling, and its ions at that structure, its Hartree–Fock orbitals and its dipole in small fields, in PySCF (4 atoms): 63 s on 4 vCPUs (AMD EPYC).", "ωB97X-D3(BJ) relaxations of a cation, with its vibrations, and its single points in four functionals and with spin–orbit coupling, in PySCF (4 atoms): 135 s on 4 vCPUs (AMD EPYC).", "ωB97X-D3(BJ) relaxations of an anion, with its vibrations, and its single points in four functionals and with spin–orbit coupling, in PySCF (4 atoms): 226 s on 4 vCPUs (AMD EPYC)."]}